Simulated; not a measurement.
{"property": "migration barrier, by several methods", "host": "LaAlO3", "host_structure": "rhombohedral", "defect": "interstitial Li", "charge": 1, "unpaired_electrons": 0, "definition": "The highest point of the lowest path that was found on which the guest can travel without end in at least one direction, counted from the defect's lowest form (a form is a relaxed local minimum), at a fixed charge and spin. As for diffusion in equilibrium, the path needn't pass through that form, though a guest that starts there has to get out of it first. The guest may take a host atom's site while that atom stays beside it (within 3.3 Å for the lowest form, unless the path has a lower one, and about 4.7 Å on the way, or 0.3 Å more in the larger cell). It leaves out the energy to form the defect, and any trapping at others. That path is r²SCAN's, for travel in all three dimensions, to within about 0.05 eV. Only this charge was tried. It needn't be the stable one at a given Fermi level.", "in_every_method": "The structures are r²SCAN's, in fixed supercells on the host's r²SCAN lattice, and the other methods' values are at those. A method shares the doubts of those that it builds on. There is no zero-point, thermal or spin–orbit term, and the two functionals have no added dispersion term. The values are for supercells with no spin polarisation, and a state with opposite moments on two parts of the defect can be lower. A charged cell has a uniform background, and no correction, which would nearly cancel in a barrier.", "check_against_measurements": "The only measured barriers of interstitials in oxides were of H, Li and He in TiO₂, SnO₂ and In₂O₃. The methods agreed far better with each other than with those. The search can miss a lower form or path, which no later method would mend, and a measured barrier can include trapping or be along a harder direction.", "methods": [{"method": "r²SCAN", "program": "dft", "how": "Plane-wave PAW DFT, on the host's r²SCAN lattice, with the supercell fixed and all atoms free. Forms were relaxed from many starts and joined by climbing-image elastic bands, in r²SCAN at 420 eV, in 80 sites with one mean-value k-point. The search then went on from its low forms and hops in 270 sites with the Γ point. In all it took 55 relaxations and 43 bands in r²SCAN. r²SCAN's barrier is from single points on the deciding structures, at 520 eV with one mean-value k-point. Those runs were made earlier, and aren't among the times below.", "known_error": "It missed 5 measured barriers in oxides by 0.42 eV on average (at worst 1.16 too low).", "barrier_eV": 0.66}, {"method": "HSE06", "program": "dft", "how": "r²SCAN's value, plus the change from r²SCAN to HSE06 in self-consistent single points, in 80 sites at 520 eV with one mean-value k-point.", "known_error": "It missed 5 measured barriers in oxides by 0.44 eV on average (at worst 1.17 too low).", "barrier_eV": 0.54}, {"method": "RPA+ on r²SCAN's orbitals", "program": "dft", "how": "r²SCAN's value, plus the change from r²SCAN to exact exchange with random-phase correlation and a local short-range correction, evaluated once on r²SCAN's orbitals. That is for the whole cell of 80 sites at 500 eV, without the cores' correlation, at the one k-point (½, ½, 0).", "known_error": "It missed 5 measured barriers in oxides by 0.47 eV on average (at worst 1.16 too low). Another k-point moved its change by up to 0.24 eV in a test with a small gap, and by 0.03 or less in four others.", "barrier_eV": 0.62, "each_run_with_its_scf": ["13.8 minutes on 32 vCPUs, with 19 GiB", "12.3 minutes on 32 vCPUs, with 19 GiB"]}, {"method": "RPA+ on HSE06's orbitals", "program": "dft", "how": "HSE06's value, plus the change from HSE06 to exact exchange with random-phase correlation and a local short-range correction, evaluated once on HSE06's orbitals. That is for the whole cell of 80 sites at 500 eV, without the cores' correlation, at the one k-point (½, ½, 0).", "known_error": "It missed 5 measured barriers in oxides by 0.47 eV on average (at worst 1.16 too low). Other k-points moved its change by up to 0.05 eV in five hops in Si and Ge.", "barrier_eV": 0.65, "each_run_with_its_scf": ["16.3 minutes on 32 vCPUs, with 28 GiB", "14.8 minutes on 32 vCPUs, with 28 GiB"]}, {"method": "CCSD(T) embedded in RPA+", "program": "dft", "how": "The value in RPA+ on HSE06's orbitals, plus the change when coupled cluster with singles, doubles and perturbative triples replaces it for 58 electrons on and around 1 Li, 6 O, 2 Al and 1 La, in the same cell and at the same k-point. It keeps about 8 to 11 virtual natural orbitals for each occupied one, with an MP2 correction for more. The rest of the crystal stays in RPA+.", "known_error": "It missed 5 measured barriers in oxides by 0.46 eV on average (at worst 1.13 too low). A larger region or more virtual orbitals moved it by up to 0.03 eV in five simple closed-shell hops.", "barrier_eV": 0.65, "each_run_with_its_scf_and_rpa": ["46.8 minutes on 32 vCPUs, with 42 GiB", "39.0 minutes on 32 vCPUs, with 40 GiB"]}], "warnings_in_those_runs": {"correlation_precision": "With these settings, the correlated method runs partly below double precision."}, "structures": {"about": "r²SCAN's places in the smaller cell, in Å, of the atoms near the change, at the minimum and then at the saddle, where like atoms are paired by nearness. The saddle needn't lie beside the minimum, so the arrows needn't show a single hop, and an atom's periodic image may be nearer to the guest than the place that is shown. A star marks CCSD(T)'s region.", "unit_cell_ang": [[5.368, 0.0, 0.0], [-2.684, 4.649, 0.0], [0.0, 0.0, 13.11]], "supercell_ang": [[5.368, 3.099, 8.74], [-5.368, 3.099, 8.74], [0.0, -6.198, 8.74]], "atoms": ["Li* 0.00 0.00 0.00 → 0.30 0.77 -1.09", "O* 1.19 0.83 -1.18 → 1.89 0.77 -1.10", "O* 0.07 -1.56 -1.02 → 0.03 -1.26 -0.95", "O* -0.06 1.56 1.02 → 0.02 1.31 0.85", "O* -1.19 -0.83 1.18 → -1.62 -0.80 1.13", "Al* 1.33 -0.77 -2.17 → 1.43 -0.83 -2.22", "Al* 1.33 2.31 0.00 → 1.42 2.38 0.04", "O* -0.08 -0.14 -3.32 → 0.02 0.23 -3.04", "O* 0.03 3.26 -1.06 → 0.03 2.81 -1.24", "La* -1.63 0.93 -1.31 → -1.84 0.78 -1.09", "La 4.01 0.78 -1.09 → 4.14 0.78 -1.09", "La 1.63 -0.93 1.31 → 1.38 -0.80 1.12", "La 1.34 2.31 -3.27 → 1.38 2.34 -3.31", "Al -1.33 0.77 2.17 → -1.34 0.75 2.14", "O 2.62 0.03 -3.31 → 2.69 -0.19 -3.45", "Al -1.33 -2.31 0.00 → -1.34 -2.28 0.01", "O 2.74 -1.39 -1.01 → 2.71 -1.76 -1.23", "O 2.63 1.35 1.06 → 2.68 1.73 1.26", "O 2.73 3.05 -1.04 → 2.70 3.31 -0.96", "O -2.63 -1.36 -1.06 → -2.72 -1.60 -1.16", "O -2.74 1.39 1.01 → -2.73 1.62 1.13", "O 4.15 -0.87 1.22 → 3.86 -0.75 1.05", "O 4.13 2.26 -3.19 → 3.86 2.29 -3.24"]}, "run_times": ["r²SCAN single point, in the DFT code, 2 runs (81 atoms): 9 to 10 s each on 16 vCPUs (AMD EPYC).", "HSE06 single point, in the DFT code, 2 runs (81 atoms): 43 s each on 16 vCPUs (AMD EPYC).", "RPA+ single point on r²SCAN's orbitals, in the DFT code, 2 runs (81 atoms): 742 to 831 s each on 32 vCPUs (AMD EPYC).", "RPA+ single point on HSE06's orbitals, in the DFT code, 2 runs (81 atoms): 887 to 979 s each on 32 vCPUs (AMD EPYC).", "CCSD(T) within RPA+ single point on HSE06's orbitals, in the DFT code, 2 runs (81 atoms): 2,341 to 2,810 s each on 32 vCPUs (AMD EPYC)."]}